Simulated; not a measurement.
{"formula": "Ba2(H2PO3)2(C2O4)", "space_group": "C2/c", "property": "electric field gradients and quadrupole couplings", "method": {"name": "r²SCAN+rVV10", "program": "dft", "known_error": "In our tests on 74 crystals, 83 quadrupole couplings of various elements lay typically 10% from the measured ones, and within 25% four times in five, though small ones can be far off."}, "notes": ["The gradients are for atoms at rest. Vzz is the tensor's principal value of largest size. A coupling is the size of eQVzz/h, for the isotope's tabulated quadrupole moment Q (Stone, IAEA, INDC(NDS)-0833, 2021). A site's number counts its element's sites in the structure's order.", "Our tests had no ²H. Where water or a CH₃, NH₃ or NH₄ group turns, a measured coupling is an average, and can be far smaller.", "The remaining notes are on the crystal's structure and ground state.", "The gap in r²SCAN+rVV10 is typically 20 to 30% too narrow, by our tests."], "structure": {"cell": {"a": 12.338, "b": 7.861, "c": 11.084, "beta": 114.8}, "sites": [["Ba", "8f", 0.21, 0.2086, 0.1832], ["H", "8f", 0.0103, 0.4808, 0.8785], ["H", "8f", 0.0658, 0.1764, 0.5099], ["C", "8f", 0.0109, 0.1406, 0.8241], ["P", "8f", 0.111, 0.4158, 0.4387], ["O", "8f", 0.0509, 0.2319, 0.4224], ["O", "8f", 0.0787, 0.107, 0.6519], ["O", "8f", 0.1123, 0.1818, 0.9072], ["O", "8f", 0.1747, 0.4619, 0.5835], ["O", "8f", 0.1811, 0.4237, 0.3556]], "relaxed_in": "r²SCAN+rVV10", "starting_structure": "a measured one from the Crystallography Open Database"}, "values": {"sites": {"Ba": {"Vzz_1e21_V_per_m2": 8.97, "asymmetry": 0.36, "isotope": "137Ba", "quadrupole_coupling_size_MHz": 51.2, "highest_NQR_line_MHz": 26.1}, "H1": {"Vzz_1e21_V_per_m2": 1.71, "asymmetry": 0.01, "isotope": "2H", "quadrupole_coupling_size_MHz": 0.118, "highest_NQR_line_MHz": 0.089}, "H2": {"Vzz_1e21_V_per_m2": 2.5, "asymmetry": 0.11, "isotope": "2H", "quadrupole_coupling_size_MHz": 0.173, "highest_NQR_line_MHz": 0.135}, "C": {"Vzz_1e21_V_per_m2": 3.83, "asymmetry": 0.32}, "P": {"Vzz_1e21_V_per_m2": 5.13, "asymmetry": 0.05}, "O1": {"Vzz_1e21_V_per_m2": 10.9, "asymmetry": 0.76, "Vzz_axis": "at 32° to the line to its nearest atom, an H", "isotope": "17O", "quadrupole_coupling_size_MHz": 6.72, "highest_NQR_line_MHz": 1.85}, "O2": {"Vzz_1e21_V_per_m2": -11.7, "asymmetry": 0.69, "Vzz_axis": "at 88° to its shortest bond (to C)", "isotope": "17O", "quadrupole_coupling_size_MHz": 7.27, "highest_NQR_line_MHz": 2.02}, "O3": {"Vzz_1e21_V_per_m2": -13.1, "asymmetry": 0.37, "Vzz_axis": "at 90° to its shortest bond (to C)", "isotope": "17O", "quadrupole_coupling_size_MHz": 8.12, "highest_NQR_line_MHz": 2.38}, "O4": {"Vzz_1e21_V_per_m2": 7.45, "asymmetry": 0.24, "Vzz_axis": "towards a neighbouring P", "isotope": "17O", "quadrupole_coupling_size_MHz": 4.61, "highest_NQR_line_MHz": 1.37}, "O5": {"Vzz_1e21_V_per_m2": 7.16, "asymmetry": 0.1, "Vzz_axis": "towards a neighbouring P", "isotope": "17O", "quadrupole_coupling_size_MHz": 4.43, "highest_NQR_line_MHz": 1.33}}}, "ground_state": {"method": "r²SCAN+rVV10", "program": "dft", "energy_above_hull_meV_per_atom": 148, "magnetic_order": "none"}, "notes_on_the_results": {"notes": ["By Löwdin's projections, O1's p orbital along the axis of Vzz holds 1.47 electrons, and the two across it 1.79 each on average; O2's p orbital along the axis of Vzz holds 1.79 electrons, and the two across it 1.51 each on average; O3's p orbital along the axis of Vzz holds 1.80 electrons, and the two across it 1.49 each on average. These counts move charge from anions to cations, so they compare only between sites with like neighbours, and to about 0.03 electron. In our tests such counts followed large changes of a gradient, but not always those of about 10%."]}, "run_times": {"this_property": ["r²SCAN+rVV10 single point with electric field gradients (40 atoms, 75 k-points): 19 s on 16 vCPUs (AMD EPYC).", "r²SCAN+rVV10 single point (40 atoms, 75 k-points): 36 s on 16 vCPUs (AMD EPYC).", "Together these used 15 vCPU-minutes."]}}